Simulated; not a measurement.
{"formula": "HgCdTe2", "space_group": "P-4m2", "property": "self-trapping of a carrier as a small polaron", "of": {"carrier": "hole"}, "method": {"name": "r²SCAN+rVV10 supercell at one k-point, searched from several distortions in PBEsol, with the carrier's self-interaction avoided by taking its energy from an orbital of the distorted, neutral cell and its forces from a run with a twentieth of it", "program": "VASP 6.6.1, with our DFT code for the permittivities", "known_error": "In 34 cases in oxides and halides, of which only three were free holes, it agreed with measurement on whether a carrier traps itself."}, "notes": ["The values leave out spin–orbit coupling.", "The remaining notes are on the crystal's structure and ground state.", "The ground state's two gaps alone don't show whether spin–orbit coupling has inverted the bands.", "With spin–orbit coupling a gap in r²SCAN+rVV10 is usually too narrow, unless the bands are inverted, so it needn't be nearer the real one than the gap without."], "caution": "Some of these results are doubtful; see the notes after them.", "structure": {"cell": {"a": 4.615, "c": 6.511}, "sites": [["Hg", "1a", 0, 0, 0], ["Cd", "1c", 0.5, 0.5, 0.5], ["Te", "2g", 0, 0.5, 0.2511]], "relaxed_in": "r²SCAN+rVV10", "starting_structure": "an ordered model of a disordered alloy, made by putting other elements into a structure from the Materials Project or the Crystallography Open Database and relaxing it with the learned potential PET-OMat"}, "values": {"trapping_energy_eV": 0.0}, "ground_state": {"method": "r²SCAN+rVV10", "program": "our DFT code", "energy_above_hull_meV_per_atom": 5, "magnetic_order": "none"}, "notes_on_the_results": {"notes": ["The supercell has 48 atoms, and its images lie 12.2 Å apart. In that cell, at one mean-value k-point, away from Γ, VASP relaxed three starting distortions with PBEsol, in which none bound the hole, and then the likeliest of them with r²SCAN+rVV10. In r²SCAN+rVV10, at that k-point, the undistorted cell's highest filled orbital is 77% on Te, 16% on Hg and 7% on Cd, counting only what lies within spheres about the atoms.", "No self-trapped hole was found. From the likeliest starting structure it spread too far to count as localised in both functionals, even when the forces that it exerts on the atoms were artificially increased. So the trapping energy is given as 0. A large polaron, wider than the cell, isn't ruled out.", "A starting distortion around a single atom was calculated for Te, and for no other element. The valence-band top is mixed with Hg's 5d levels, which r²SCAN+rVV10 puts too high. That favours a free hole, so a hole that would trap itself may have been missed.", "Another form of this crystal is 1 meV per atom lower, so this one may be unstable to a distortion that this supercell can't hold.", "The remaining notes are on the crystal's structure and ground state.", "In r²SCAN+rVV10, a gap as narrow as this crystal's is often half the real one, or less."]}, "run_times": {"this_property": ["Our DFT code, r²SCAN single point, 2 runs (4 atoms): 6 s (64 k-points) and 9 s (256 k-points) on 4 vCPUs (AMD EPYC).", "Our DFT code, r²SCAN single point with band energies, 3 runs (4 atoms, 150 k-points): from 7 s (bands at 3 k-points) to 12 s (bands at 90 k-points) on 4 vCPUs (AMD EPYC), summing to 27 s.", "Our DFT code, r²SCAN DFPT Γ-point phonons, permittivity and Born charges with their ground state (4 atoms, 256 k-points, 1,372-point k-mesh for the density and further k-points of its own for the field's response): 25 s on 16 vCPUs (AMD EPYC)."]}}